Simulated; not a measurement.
{"formula": "K2ReBrCl6", "space_group": "P1", "property": "magnetic ground state among collinear orders", "method": {"name": "r²SCAN+rVV10", "program": "dft", "known_error": "On insulators without a U in our tests, it told rightly whether a magnet has a net moment or is an antiferromagnet in 124 of 135, missed measured ordered moments by 0.4 μB on average, and gave an order to 9 of 22 that really have none. Its competing phases and elements may have used any of our builds. Put on one zero, their energies agreed within 0.13 meV per atom in nine of ten, but about one magnetic run in fifty ended in another state."}, "notes": ["The moments are spins alone, and a site's is that within a sphere whose radius is about 0.4 of its atom's shortest bond. That holds only a third to three quarters of a 4d or 5d ion's spin.", "A label such as Cl1 counts that element's sites, in the structure's order.", "The values with spin–orbit coupling rest on a further run, with no atom moved and the spins started along c. All the others leave it out.", "Without a U, the gap in r²SCAN+rVV10 of a compound with moments on an open d shell can be several times too narrow.", "The magnetic orders were compared without spin–orbit coupling, which is strong on Re, and can change which is lowest."], "caution": "Some of these results are doubtful; see the notes after them.", "values": {"magnetic_order": "antiferromagnetic", "kind_of_order_is_decided_in_this_method": true, "net_moment_μB_per_formula_unit": 0.0, "site_moments_μB": {"Re": [1.42, -1.42], "Br": [0.28, -0.28], "Cl1": [0.06, -0.06], "Cl2": [0.05, -0.05], "Cl3": [0.06, -0.06], "Cl4": [0.05, -0.05], "Cl6": [0.04, -0.04]}, "with_spin_orbit": {"sizes_of_spin_moments_μB": {"Re": 1.37, "Br": 0.26}}, "without_it_on_the_same_k_points": {"sizes_of_spin_moments_μB": {"Re": 1.42, "Br": 0.28}}, "list_of_orders": [{"order": "the ground state's order (spins opposed in none of the Re–Re pairs at 6.55 Å, all at 7.05 Å and none at 8.65 Å)", "energy_meV_per_magnetic_atom": -3.3}, {"order": "parallel spins", "energy_meV_per_magnetic_atom": 0}, {"order": "spins opposed in all of the Re–Re pairs at 6.55 Å, all at 7.05 Å and all at 8.65 Å", "energy_meV_per_magnetic_atom": 2.7}, {"order": "spins opposed in all of the Re–Re pairs at 6.55 Å, none at 7.05 Å and all at 8.65 Å", "energy_meV_per_magnetic_atom": 3.5}]}, "structure": {"cell": {"a": 6.553, "b": 7.074, "c": 8.789, "alpha": 68.72, "beta": 66.81, "gamma": 62.17}, "sites": [["K", "1a", 0, 0, 0], ["K", "1a", 0.4993, 0.5883, 0.3856], ["Re", "1a", 0.3834, 0.3828, 0.8895], ["Br", "1a", 0.9663, 0.6863, 0.3637], ["Cl", "1a", 0.011, 0.5131, 0.0716], ["Cl", "1a", 0.2127, 0.334, 0.7248], ["Cl", "1a", 0.3371, 0.7379, 0.7218], ["Cl", "1a", 0.4393, 0.0233, 0.0611], ["Cl", "1a", 0.555, 0.4392, 0.0483], ["Cl", "1a", 0.7508, 0.241, 0.6991]], "relaxed_in": "r²SCAN+rVV10", "starting_structure": "a calculated one from the Alexandria database"}, "ground_state": {"method": "r²SCAN+rVV10", "program": "dft", "energy_above_hull_meV_per_atom": 128}, "notes_on_the_results": {"notes": ["By their coarse meshes of k-points, the list's energies can be several meV off.", "The crystal's relaxation moved far from the starting structure.", "Started from a learned potential's guess instead, DFT relaxes the crystal into another form, with space group P1 and 29.68 Å³ per atom, which is 3 meV per atom lower. That form is antiferromagnetic, with moments of up to 1.38 μB within atomic spheres.", "Spins are parallel out to 6.55 Å, and opposed in all of the Re–Re pairs at 7.05 Å and in all at 7.07 Å. The spins form alternating (010) layers, 6.1 Å apart. With its spins parallel, the net moment is 2.00 μB per formula unit, which counts the spin outside the spheres too.", "This is the lowest state found from 13 collinear starts. The list's distances and energies, per Re, are from rougher runs with fewer k-points, on the structure relaxed from parallel spins. With the full k-points, and relaxed only where that promised a gain, this state lies 3.3 meV per Re below parallel spins. Relaxing this order promised next to no gain, so its structure is the one to which the parallel start relaxed. The list leaves out further states, from +3.6 up."]}}